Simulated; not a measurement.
{"formula": "KHTeOF4", "space_group": "P2_1", "property": "elastic stiffness", "method": {"name": "r²SCAN, from the stresses under strains of about 1% with the atoms relaxed, at 0 K", "program": "dft", "known_error": "In our tests of r²SCAN on semiconductors and insulators without moments, the bulk modulus was typically 6% from the measured one (167 crystals), and the shear modulus 4%, mostly too high (57)."}, "notes": ["The constants are the independent ones, in Voigt's notation, with x along a and y in the plane of a and b.", "The first three moduli are a polycrystal's, as Hill's means of Reuss's and Voigt's bounds, and they give the sound speeds and the Debye temperature. The hydrostatic bulk modulus is a single crystal's, in the limit of zero pressure. The minimum conductivity is Cahill's estimate of what vibrations alone would carry in the same solid fully disordered, at high temperature, and isn't the crystal's.", "An elastically stable crystal can still have unstable vibrations.", "The values leave out spin–orbit coupling.", "The remaining notes are on the crystal's structure and ground state.", "The gap of a halide in r²SCAN is typically 25 to 35% too narrow, by our tests."], "caution": "The crystal's structure or ground state is in some doubt; see the notes after the results.", "values": {"bulk_modulus_GPa": 20.5, "shear_modulus_GPa": 8.9, "young_modulus_GPa": 23.2, "poisson_ratio": 0.31, "elastically_stable": true, "elastic_constants_GPa": {"C11": 44.2, "C12": 14.2, "C13": 15.6, "C22": 30.9, "C23": 11.3, "C33": 34.0, "C44": 5.0, "C55": 10.6, "C66": 8.8, "C15": 3.5, "C25": 1.5, "C35": 4.0, "C46": -0.9}, "density_g_per_cm3": 3.5, "hydrostatic_bulk_modulus_GPa": 19.7, "bulk_modulus_bounds_GPa": [19.7, 21.3], "shear_modulus_bounds_GPa": [8.3, 9.4], "universal_anisotropy_index": 0.76, "bulk_over_shear_modulus": 2.31, "young_moduli_along_x_y_z_GPa": [33.8, 24.9, 26.3], "linear_compressibilities_along_x_y_z_per_TPa": [10.0, 21.4, 19.3], "longitudinal_sound_speed_km_per_s": 3.04, "transverse_sound_speed_km_per_s": 1.59, "mean_sound_speed_km_per_s": 1.78, "debye_temperature_K": 213, "minimum_lattice_thermal_conductivity_W_per_m_K": 0.56}, "structure": {"cell": {"a": 4.965, "b": 6.824, "c": 7.575, "beta": 105.94}, "sites": [["K", "2a", 0.1686, 0, 0.2911], ["H", "2a", 0.25, 0.4582, 0.3713], ["Te", "2a", 0.4436, 0.9358, 0.8294], ["O", "2a", 0.4304, 0.393, 0.3844], ["F", "2a", 0.0866, 0.0158, 0.6321], ["F", "2a", 0.1722, 0.3418, 0.0387], ["F", "2a", 0.3389, 0.6509, 0.7809], ["F", "2a", 0.4009, 0.7038, 0.179]], "relaxed_in": "r²SCAN", "starting_structure": "a calculated one from the Materials Project"}, "ground_state": {"method": "r²SCAN", "program": "dft", "energy_above_hull_meV_per_atom": 0, "magnetic_order": "none"}, "notes_on_the_results": {"notes": ["The remaining notes are on the crystal's structure and ground state.", "The crystal's relaxation moved far from the starting structure."]}, "run_times": {"this_property": ["r²SCAN relaxation in a fixed cell for the elastic constants, 9 runs (16 atoms, 72 k-points): from 19 s (4 steps) to 38 s (7 steps) on 16 vCPUs (AMD EPYC), summing to 4.2 min."]}}